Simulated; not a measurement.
{"material": "amorphous SiO₂/largely crystalline HfO₂ with an oxide layer of 75% Sn and 25% Tm", "family": "dipole layers between amorphous silica and largely crystalline hafnia", "design": {"dopant": "Sn", "codopant": "Tm", "share": 25}, "added_cations_1e14_per_cm2": {"Sn": 5.44, "Tm": 1.81}, "method": "Learned potentials made this structure. NEP89 quenched the two films, and PET-MAD relaxed them, and then, with every mass set to 25 u, melted the middle of the stack at 5000 K, held it at 3200 K for 4.5 ps, cooled it to 1400 K in 9 ps and then to 100 K, and relaxed it. r²SCAN in our DFT code at 500 eV (PAW, Γ point, dipole correction) then relaxed it for up to 12 steps, towards 0.12 eV/Å. Atoms tagged 0 stayed where the potentials put them, and those tagged 2 moved as one body. The undoped stacks' and crystalline oxides' values were calculated beforehand in our DFT code, with the same PAW files. A threshold shift is the vacuum step of a blank, which is the same stack with a layer of HfO₂, less this stack's. The learned potential is poor for open 4f shells, so it melted Lu in place of Tm, and only the DFT relaxation tells the two apart. There Tm is trivalent, with its 4f electrons held in the core, so their levels are left out of the gap.", "check_against_measurements": "This method missed its check: for six elements, differences between mean shifts were 0.32 V off, where 0.25 was allowed and predicting no change gives 0.44. That supports a large change's direction, and not its size. The other quantities are unchecked. No measured shift was compared for Sn. No measured shift was compared for Tm.", "limits": "There is no silicon channel, gate metal or fixed charge, and the layer was put at the interface by hand. The potentials have no explicit long-range electrostatics. PET-MAD's energies favour large dipoles more than r²SCAN's do, so it probably exaggerates differences between layers. The slab's free faces can set its gap. The melt's height is fixed by an assumed volume for each oxide, which the added thickness mostly repeats.", "note": "This is one small glass. Its step scatters from glass to glass by 0.6 to 1.2 V, depending on the layer, so only the mean of many is a prediction. A state's shares are as our DFT code divides it among the atoms, and another division would give other shares.", "caution": "Some of these results are doubtful; see the notes after them.", "zero_of_the_shifts": "The blank only adds HfO₂ to HfO₂, which should shift nothing, yet its vacuum step lies 0.26 ± 0.05 V from that of the stack with no layer, for an unknown cause. So the zero of these shifts is unsure by about that much, and those from the blank were mostly more negative than the measured ones. This layer's mean shift is negative from the blank and positive from the stack with no layer, so the calculation doesn't show which way it moves a threshold.", "threshold_shift_of_all_cells_V": {"mean": -0.07, "standard_error": 0.075, "cells": 117, "mean_from_the_stack_with_no_layer": 0.19}, "r2SCAN": {"vacuum_step_hafnia_less_silica_eV": -2.293, "slab_gap_eV": 2.405, "highest_filled_state_shares": {"O": 0.95, "Si": 0.03, "Hf": 0.01, "Sn": 0.01, "Tm": 0.01}, "lowest_empty_state_shares": {"O": 0.54, "Si": 0.0, "Hf": 0.09, "Sn": 0.37, "Tm": 0.0}, "threshold_shift_V": 1.122, "largest_force_left_eV_per_angstrom": 0.108, "dopants": {"Sn": {"effective_coordination_number": 4.51, "oxygen_bond_angstrom": 1.999, "share_of_its_oxygens_on_Si": 0.38, "share_of_its_oxygens_on_Hf": 0.5}, "Tm": {"effective_coordination_number": 4.63, "oxygen_bond_angstrom": 2.165, "share_of_its_oxygens_on_Si": 0.44, "share_of_its_oxygens_on_Hf": 0.33}}, "Si_O_Si_bridges": 40, "oxygens_on_one_Si": 17, "O_O_bonds": 0}, "structure_from_the_learned_potentials": {"cell_angstrom": [10.5, 10.5, 29.0], "elements": "O O O O O Si Si O O O O O O O Si O O Si O O O Si Si Si Si O O Si O O O Si O Si O O O O O O O Si O O O Si O Si O O Si Si O O Si O Si O O Si Si O O O Si O Si O O Si O Si Hf Hf Hf Hf Hf O O O O Hf O O Hf O Hf Hf Hf O O O O Hf O Hf O O O O O O O O O O O O O O O Hf Hf O Hf O Hf O O O Hf O Hf O O O O Hf O Hf O Hf Hf Hf O O O O O O O O O Hf O O Sn Sn O O O O Sn Tm O O O O Sn O O O O O Sn Sn Tm", "tags": "11101111001111100001111010001011000001101101100001000001001011000110000121212121212221212211122211122221221121121221221211112211111121221221221111111111111111111111111", "positions_angstrom": [[6.732, 9.078, 8.961], [2.501, 7.334, 10.182], [2.152, 4.807, 9.963], [6.349, 4.383, 5.625], [9.528, 8.399, 9.746], [1.96, 6.062, 11.043], [2.349, 3.06, 18.924], [2.904, 5.962, 12.42], [3.03, 7.819, 5.977], [0.044, 4.913, 8.355], [6.465, 7.862, 13.83], [7.966, 4.162, 11.738], [1.484, 9.316, 13.328], [5.739, 5.64, 11.787], [6.248, 9.381, 10.48], [4.617, 9.996, 6.146], [5.6, 1.878, 5.631], [1.66, 4.864, 8.412], [2.139, 3.711, 7.379], [8.124, 6.994, 11.375], [9.771, 8.995, 12.346], [7.283, 2.787, 11.352], [2.457, 8.709, 9.349], [7.954, 4.515, 5.889], [6.613, 6.552, 10.816], [3.749, 8.804, 8.326], [10.024, 2.492, 7.311], [2.183, 3.877, 5.758], [6.606, 2.77, 9.837], [4.959, 3.397, 7.704], [10.394, 0.765, 13.928], [9.809, 1.707, 10.578], [3.728, 3.622, 5.329], [8.817, 10.15, 6.025], [9.662, 0.844, 5.294], [1.021, 2.878, 5.163], [1.15, 9.013, 8.324], [6.042, 2.397, 12.385], [6.625, 6.407, 9.204], [2.187, 6.271, 7.816], [0.447, 6.207, 11.495], [2.654, 9.686, 12.285], [5.723, 0.973, 8.104], [10.2, 0.376, 9.749], [2.396, 9.743, 10.648], [6.803, 7.678, 8.176], [1.872, 5.429, 5.35], [10.202, 9.527, 8.808], [5.679, 7.827, 7.007], [2.932, 0.846, 12.617], [5.149, 3.364, 6.077], [10.038, 2.383, 5.683], [9.385, 9.998, 7.526], [8.171, 4.303, 7.505], [5.798, 0.552, 6.522], [4.043, 2.329, 9.874], [9.48, 3.697, 8.253], [8.848, 3.365, 5.143], [8.435, 1.604, 11.449], [4.233, 8.568, 6.812], [8.817, 8.504, 11.193], [9.404, 2.995, 9.667], [7.244, 10.468, 6.142], [8.555, 5.945, 5.373], [9.135, 7.288, 6.092], [2.484, 2.87, 14.64], [5.348, 2.367, 8.891], [8.223, 7.359, 7.451], [0.26, 7.228, 6.27], [1.817, 6.752, 6.305], [8.934, 8.699, 5.29], [10.422, 9.643, 13.699], [0.9, 1.307, 23.421], [10.399, 4.78, 19.752], [3.494, 3.057, 22.336], [10.414, 8.247, 19.658], [8.742, 6.557, 22.313], [4.403, 0.347, 17.751], [2.378, 4.806, 22.04], [8.914, 6.259, 14.348], [7.623, 4.808, 22.028], [5.127, 1.255, 19.494], [4.865, 3.061, 23.809], [7.307, 10.051, 23.846], [6.159, 1.305, 23.432], [3.777, 10.101, 20.129], [3.495, 6.559, 22.333], [7.82, 10.048, 18.441], [8.74, 10.057, 22.312], [2.051, 3.054, 23.857], [6.553, 8.381, 18.432], [3.77, 8.207, 18.282], [4.525, 5.574, 17.92], [6.16, 4.807, 23.429], [10.109, 3.056, 23.788], [0.904, 4.804, 23.423], [3.893, 8.796, 12.738], [7.399, 9.688, 16.353], [9.033, 8.246, 18.147], [4.904, 1.313, 21.85], [4.905, 8.307, 21.849], [7.308, 6.557, 23.844], [2.05, 6.557, 23.85], [4.504, 5.772, 14.466], [7.624, 8.306, 22.025], [10.152, 1.31, 21.831], [9.046, 3.021, 20.235], [2.632, 6.229, 16.279], [10.152, 8.311, 21.833], [6.322, 10.239, 19.936], [6.716, 1.349, 18.02], [6.161, 8.304, 23.428], [4.993, 4.895, 19.738], [7.308, 3.058, 23.846], [0.903, 8.308, 23.42], [3.695, 6.514, 20.204], [3.493, 10.06, 22.332], [4.864, 10.06, 23.804], [9.27, 1.315, 18.231], [2.049, 10.058, 23.853], [3.236, 1.696, 16.134], [9.021, 6.536, 20.146], [0.075, 1.235, 19.795], [9.041, 10.011, 20.138], [10.11, 6.558, 23.787], [4.864, 6.558, 23.809], [0.99, 6.491, 19.834], [7.742, 6.684, 18.444], [3.616, 3.117, 20.095], [5.087, 8.379, 19.777], [4.509, 8.49, 15.703], [2.459, 6.537, 18.308], [8.741, 3.058, 22.313], [2.473, 9.875, 18.26], [2.376, 1.309, 22.038], [10.152, 4.805, 21.835], [1.05, 9.951, 19.813], [2.379, 8.311, 22.039], [4.902, 4.812, 21.85], [6.331, 6.363, 19.853], [10.108, 10.063, 23.786], [7.623, 1.306, 22.034], [7.625, 9.589, 11.266], [7.976, 7.746, 15.036], [5.178, 10.488, 10.722], [6.903, 6.593, 16.524], [4.803, 6.63, 16.236], [7.933, 2.858, 18.591], [8.742, 4.699, 18.245], [0.518, 4.158, 13.594], [0.615, 2.137, 11.424], [1.029, 3.076, 20.129], [4.817, 7.057, 12.914], [2.356, 5.124, 14.429], [4.85, 1.129, 15.154], [1.644, 4.538, 18.431], [2.166, 0.107, 16.42], [5.672, 7.934, 10.999], [1.018, 2.247, 13.336], [6.182, 3.235, 19.559], [9.636, 8.931, 14.882], [1.834, 1.478, 18.644], [3.466, 2.976, 17.633], [1.279, 8.193, 18.051], [5.512, 10.092, 16.113], [4.482, 1.561, 11.611], [9.444, 5.31, 12.612]]}, "structure_after_r2SCAN": {"cell_angstrom": [10.5, 10.5, 29.0], "elements": "O O O O O Si Si O O O O O O O Si O O Si O O O Si Si Si Si O O Si O O O Si O Si O O O O O O O Si O O O Si O Si O O Si Si O O Si O Si O O Si Si O O O Si O Si O O Si O Si Hf Hf Hf Hf Hf O O O O Hf O O Hf O Hf Hf Hf O O O O Hf O Hf O O O O O O O O O O O O O O O Hf Hf O Hf O Hf O O O Hf O Hf O O O O Hf O Hf O Hf Hf Hf O O O O O O O O O Hf O O Sn Sn O O O O Sn Tm O O O O Sn O O O O O Sn Sn Tm", "tags": "11101111001111100001111010001011000001101101100001000001001011000110000121212121212221212211122211122221221121121221221211112211111121221221221111111111111111111111111", "positions_angstrom": [[6.745, 9.054, 8.998], [2.482, 7.307, 10.159], [2.162, 4.769, 9.948], [6.349, 4.383, 5.625], [9.537, 8.36, 9.714], [1.959, 6.026, 11.002], [2.09, 2.603, 18.799], [2.916, 5.884, 12.351], [3.03, 7.819, 5.977], [0.044, 4.913, 8.355], [6.43, 7.674, 13.832], [7.877, 4.064, 11.791], [1.477, 9.208, 13.346], [5.692, 5.547, 11.706], [6.28, 9.314, 10.53], [4.617, 9.996, 6.146], [5.6, 1.878, 5.631], [1.66, 4.864, 8.412], [2.139, 3.711, 7.379], [8.124, 6.866, 11.321], [9.826, 8.764, 12.324], [7.197, 2.706, 11.364], [2.453, 8.69, 9.332], [7.954, 4.515, 5.889], [6.588, 6.476, 10.774], [3.749, 8.804, 8.326], [10.024, 2.492, 7.311], [2.183, 3.877, 5.758], [6.536, 2.752, 9.855], [4.959, 3.397, 7.704], [10.291, 0.596, 13.869], [9.745, 1.684, 10.548], [3.728, 3.622, 5.329], [8.817, 10.15, 6.025], [9.662, 0.844, 5.294], [1.021, 2.878, 5.163], [1.15, 9.013, 8.324], [5.96, 2.289, 12.387], [6.595, 6.382, 9.164], [2.187, 6.271, 7.816], [0.466, 6.133, 11.517], [2.64, 9.574, 12.288], [5.723, 0.973, 8.104], [10.169, 0.351, 9.755], [2.391, 9.694, 10.654], [6.803, 7.678, 8.176], [1.872, 5.429, 5.35], [10.202, 9.527, 8.808], [5.679, 7.827, 7.007], [2.886, 0.74, 12.612], [5.149, 3.364, 6.077], [10.038, 2.383, 5.683], [9.385, 9.998, 7.526], [8.171, 4.303, 7.505], [5.798, 0.552, 6.522], [3.979, 2.243, 9.835], [9.48, 3.697, 8.253], [8.848, 3.365, 5.143], [8.366, 1.535, 11.401], [4.233, 8.568, 6.812], [8.837, 8.373, 11.166], [9.366, 2.998, 9.669], [7.244, 10.468, 6.142], [8.555, 5.945, 5.373], [9.135, 7.288, 6.092], [2.395, 2.631, 14.6], [5.305, 2.348, 8.88], [8.223, 7.359, 7.451], [0.26, 7.228, 6.27], [1.817, 6.752, 6.305], [8.934, 8.699, 5.29], [10.39, 9.467, 13.685], [0.6, 0.844, 23.256], [10.128, 4.328, 19.588], [3.195, 2.595, 22.171], [10.146, 7.8, 19.475], [8.443, 6.095, 22.148], [4.166, -0.131, 17.578], [2.078, 4.343, 21.875], [8.927, 6.048, 14.39], [7.323, 4.346, 21.863], [4.825, 0.823, 19.333], [4.565, 2.599, 23.644], [7.008, 9.589, 23.681], [5.86, 0.843, 23.267], [3.479, 9.649, 19.953], [3.196, 6.096, 22.168], [7.527, 9.616, 18.33], [8.441, 9.594, 22.147], [1.752, 2.592, 23.692], [6.285, 7.932, 18.322], [3.519, 7.757, 18.098], [4.333, 5.124, 17.753], [5.86, 4.344, 23.264], [9.81, 2.594, 23.623], [0.604, 4.342, 23.258], [3.885, 8.685, 12.732], [7.171, 9.312, 16.263], [8.762, 7.797, 17.965], [4.605, 0.851, 21.685], [4.605, 7.845, 21.684], [7.009, 6.095, 23.678], [1.75, 6.095, 23.684], [4.459, 5.49, 14.353], [7.324, 7.844, 21.86], [9.852, 0.848, 21.666], [8.751, 2.565, 20.073], [2.469, 5.862, 16.147], [9.853, 7.848, 21.668], [6.016, 9.806, 19.789], [6.432, 0.914, 17.895], [5.861, 7.842, 23.262], [4.721, 4.434, 19.583], [7.008, 2.596, 23.68], [0.604, 7.846, 23.255], [3.404, 6.054, 20.027], [3.193, 9.598, 22.167], [4.564, 9.598, 23.639], [8.989, 0.873, 18.084], [1.749, 9.595, 23.688], [3.081, 1.32, 15.998], [8.755, 6.089, 19.987], [-0.206, 0.79, 19.637], [8.763, 9.549, 19.984], [9.811, 6.096, 23.622], [4.564, 6.096, 23.644], [0.707, 6.037, 19.647], [7.471, 6.234, 18.321], [3.327, 2.658, 19.99], [4.793, 7.94, 19.622], [4.28, 8.077, 15.53], [2.207, 6.102, 18.145], [8.441, 2.595, 22.148], [2.2, 9.444, 18.047], [2.077, 0.847, 21.873], [9.852, 4.343, 21.67], [0.763, 9.506, 19.612], [2.079, 7.848, 21.874], [4.603, 4.349, 21.685], [6.058, 5.888, 19.716], [9.808, 9.6, 23.621], [7.324, 0.844, 21.869], [7.662, 9.472, 11.322], [7.941, 7.52, 15.039], [5.209, 10.42, 10.762], [6.73, 6.222, 16.395], [4.663, 6.261, 16.152], [7.652, 2.417, 18.418], [8.463, 4.249, 18.095], [0.44, 3.956, 13.546], [0.562, 2.09, 11.392], [0.748, 2.631, 19.983], [4.778, 6.915, 12.89], [2.282, 4.907, 14.258], [4.708, 0.77, 15.02], [1.411, 4.073, 18.279], [1.958, -0.244, 16.235], [5.686, 7.868, 11.02], [0.933, 2.055, 13.286], [5.913, 2.788, 19.42], [9.559, 8.768, 14.852], [1.559, 1.036, 18.501], [3.302, 2.496, 17.587], [1.02, 7.748, 17.871], [5.29, 9.669, 15.917], [4.409, 1.476, 11.568], [9.41, 5.197, 12.568]]}, "notes_on_the_results": {"known_limit": "Where our DFT code holds a lanthanide's 4f shell in the core, it uses pslibrary's PAW files with an added f projector. That projector was set by agreement with VASP, so a repeat in VASP isn't wholly independent. "}, "run_times": ["melt and quench of 2 cells with the learned potential PET-MAD, 64 runs (167 atoms): 2,134 to 5,450 s each on 4 vCPUs (AMD EPYC, Intel Xeon).", "r²SCAN relaxation in our DFT code, 127 runs (167 atoms): 148 to 1,973 s each on 16 vCPUs (AMD EPYC, Intel Xeon).", "HSE06 single point in our DFT code, 4 runs (167 atoms): 492 to 807 s each on 16 vCPUs (AMD EPYC)."]}